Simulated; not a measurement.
{"formula": "MgRh2SnO6", "space_group": "R3", "property": "Raman spectrum", "method": {"name": "harmonic modes at Γ, from force constants, Born charges and Raman tensors by perturbation theory in r²SCAN, with Placzek's formula for a powder's areas at 532 nm and 300 K, off resonance", "program": "The DFT code, with our own scripts for the modes, their symmetries and their areas", "known_error": "In our tests on 40 insulators, half of 110 measured Raman lines were met within 1.4%, and nine in ten within 7%; the line of largest area was the one that is measured strongest in 8 of 10 crystals (whose spectra we took from memory), and no efficiency was set against a measured one."}, "notes": ["Strongest means of largest area. Widths aren't calculated, and a narrow line may stand taller.", "Only a few kinds of bond are examined in naming a mode's motion, so it may also stretch others.", "Stability away from Γ wasn't calculated.", "The values leave out spin–orbit coupling.", "The remaining notes are on the crystal's structure and ground state.", "In our tests on compounds of Rh, Ir, Pd, Pt or Au with oxygen or a halogen, the gap in r²SCAN was typically 30 to 50% narrower than HSE06's, which may itself be too wide."], "caution": "Some of these results are doubtful; see the notes after them.", "values": {"lines_allowed_by_symmetry": 18, "strongest_line_cm-1": 529, "strongest_line_percent_of_area": 20, "strongest_line_efficiency_1e-9_per_cm_per_sr": 740, "total_efficiency_1e-9_per_cm_per_sr": 3700, "lines": [{"frequency_cm-1": 177, "symmetry": "A", "area_percent_of_strongest": 18, "kinetic_energy_and_motion": "Sn 50%, Rh 41%"}, {"frequency_cm-1": 212, "symmetry": "E", "area_percent_of_strongest": 14, "kinetic_energy_and_motion": "Sn 54%, Rh 36%"}, {"frequency_cm-1": 254, "symmetry": "A", "area_percent_of_strongest": 17, "kinetic_energy_and_motion": "Rh 49%, Mg 35%"}, {"frequency_cm-1": 264, "symmetry": "E", "area_percent_of_strongest": 13, "kinetic_energy_and_motion": "Rh 78%"}, {"frequency_cm-1": 317, "symmetry": "E", "area_percent_of_strongest": 19, "kinetic_energy_and_motion": "Mg 60%, O 26%"}, {"frequency_cm-1": 343, "symmetry": "A", "area_percent_of_strongest": "<1", "kinetic_energy_and_motion": "Mg 53%, Rh 36%"}, {"frequency_cm-1": 363, "symmetry": "E", "area_percent_of_strongest": 14, "kinetic_energy_and_motion": "O 77%"}, {"frequency_cm-1": 380, "symmetry": "A", "area_percent_of_strongest": 24, "kinetic_energy_and_motion": "O 90%"}, {"frequency_cm-1": 430, "symmetry": "E", "area_percent_of_strongest": 18, "kinetic_energy_and_motion": "O 93%"}, {"frequency_cm-1": 452, "symmetry": "A", "area_percent_of_strongest": "<1", "kinetic_energy_and_motion": "O 96%"}, {"frequency_cm-1": 508, "symmetry": "E", "area_percent_of_strongest": 36, "kinetic_energy_and_motion": "O 95%"}, {"frequency_cm-1": 529, "symmetry": "A", "area_percent_of_strongest": 100, "kinetic_energy_and_motion": "O 85%"}, {"frequency_cm-1": 546, "symmetry": "A", "area_percent_of_strongest": 1, "kinetic_energy_and_motion": "O 94%; stretches Sn–O and Mg–O"}, {"frequency_cm-1": 546, "symmetry": "E", "area_percent_of_strongest": 36, "kinetic_energy_and_motion": "O 84%"}, {"frequency_cm-1": 563, "symmetry": "A", "area_percent_of_strongest": 11, "kinetic_energy_and_motion": "O 99%"}, {"frequency_cm-1": 576, "symmetry": "E", "area_percent_of_strongest": 76, "kinetic_energy_and_motion": "O 95%"}, {"frequency_cm-1": 630, "symmetry": "A", "area_percent_of_strongest": 62, "kinetic_energy_and_motion": "O 100%; stretches Sn–O"}, {"frequency_cm-1": 631, "symmetry": "E", "area_percent_of_strongest": 35, "kinetic_energy_and_motion": "O 94%; stretches Sn–O"}], "optical_modes_by_where_symmetry_allows_them": {"Raman and infrared": "9A + 9E"}, "mean_electronic_permittivity": 7.75}, "structure": {"cell": {"a": 5.208, "c": 13.91}, "sites": [["Mg", "3a", 0, 0, 0], ["Rh", "3a", 0, 0, 0.2031], ["Rh", "3a", 0, 0, 0.7028], ["Sn", "3a", 0, 0, 0.5009], ["O", "9b", 0.0363, 0.6701, 0.2721], ["O", "9b", 0.0356, 0.3656, 0.7731]], "relaxed_in": "r²SCAN", "starting_structure": "a calculated one from the Alexandria database"}, "ground_state": {"method": "r²SCAN", "program": "dft", "energy_above_hull_meV_per_atom": 19, "magnetic_order": "none"}, "notes_on_the_results": {"notes": ["The line at 576 cm⁻¹ is 76% as strong as the strongest, so the calculation's error could make them change places.", "In the vibration at 529 cm⁻¹, with the largest move of an atom taken as 0.1 Å, the first-order changes of length include −0.04 to +0.04 Å for Sn–O (2.03 to 2.13 Å long), −0.07 to +0.02 Å for Mg–O (2.03 to 2.15 Å long, and changing most at 2.03) and −0.09 to +0.10 Å for Rh–O (2.06 Å long).", "For the three strongest lines, the sites with at least 15% of the kinetic energy are: O1 (64%) and O2 (21%) in the A line at 529 cm⁻¹; O1 (80%) in the E line at 576 cm⁻¹; O2 (74%) and O1 (26%) in the A line at 630 cm⁻¹. An element's sites are numbered in the structure's order.", "With a least direct gap of only 1.60 eV in r²SCAN, the Raman strengths are rough, and in our test a gap of 1.2 eV gave ZnO the wrong strongest line. They grow fast as a gap narrows, so any error in the gap shows in them, and a laser of 2.33 eV that is near the real gap, or above it, gives other strengths, by resonance.", "Polar modes are given at their transverse frequencies, with only the Raman area that is scattered within about 15 cm⁻¹ of those. Their longitudinal and oblique waves scatter at other frequencies, up to 658 cm⁻¹, and are left out of the lines, the total and the shares."]}, "run_times": {"this_property": ["r²SCAN DFPT Γ-point phonons, permittivity and Born charges with their ground state (10 atoms, 5×5×5 k-mesh, further k-points of its own for the field's response): 23 s on 16 vCPUs (AMD EPYC).", "r²SCAN DFPT Raman tensors and χ⁽²⁾ with their ground state (10 atoms, 5×5×5 k-mesh, further k-points of its own for the field's response): 60 s on 16 vCPUs (Intel Xeon).", "Together these used 22 vCPU-minutes."]}}